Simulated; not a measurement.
{"formula": "Ca2(C2O4)Cl2·2H2O", "space_group": "C2/m", "property": "point defect", "of": {"defect": "N on O's site", "site": ["O", "8j", 0.1108, 0.3178, 0.9916]}, "method": {"name": "DD-RSH-CAM supercell at one k-point, with the atoms held where r²SCAN left them after a search in PBEsol, and corrected for its size", "program": "VASP 6.6.1, with our DFT code for the band gap and the permittivities, and pydefect 0.10.1 for the correction", "known_error": "Four deep acceptors' levels were 0.4 to 1.2 eV deeper than measured."}, "notes": ["Only the nearest neighbours are listed, so longer bonds may be left out.", "In our tests on nine oxides of Zn, Cd or main-group metals, DD-RSH-CAM's gap was always wider than the measured one, by 0.7 eV on average. So this gap may be too wide, and levels may lie nearer one edge or both than is given.", "The remaining notes are on the crystal's structure and ground state.", "The gap in r²SCAN is typically 20 to 30% too narrow, by our tests."], "caution": "Some of these results are doubtful; see the notes after them.", "values": {"host_band_gap_eV": 7.65, "stable_charges": [1, 0, -1], "transition_levels": [{"charges": "+1/0", "above_valence_band_eV": 4.13, "below_conduction_band_eV": 3.52}, {"charges": "0/-1", "above_valence_band_eV": 4.78, "below_conduction_band_eV": 2.87}]}, "structure": {"cell": {"a": 9.779, "b": 7.346, "c": 6.931, "beta": 130.84}, "sites": [["Ca", "4i", 0.1364, 0, 0.8866], ["H", "8j", 0.0903, 0.2722, 0.5282], ["C", "4g", 0, 0.3942, 0], ["O", "4h", 0, 0.1895, 0.5], ["O", "8j", 0.1108, 0.3178, 0.9916], ["Cl", "4i", 0.2362, 0, 0.3784]], "relaxed_in": "r²SCAN", "starting_structure": "a measured one from the Crystallography Open Database"}, "ground_state": {"method": "r²SCAN", "program": "our DFT code", "energy_above_hull_meV_per_atom": 2, "magnetic_order": "none"}, "notes_on_the_results": {"notes": ["Charges from +1 to −1 were calculated, in a supercell of 64 atoms whose images lie 9.8 Å apart. There, at one mean-value k-point, away from Γ, VASP relaxed ten defect structures with PBEsol, and then, with r²SCAN, the best at each charge that the defect held. A relaxation stops, often at its first step in the second functional, once it is predicted to gain under 4 meV more in the first or 8 meV in the second, and that gain is counted. One that runs out of steps may have up to 50 meV left. The size correction (after Kumagai and Oba) uses a static permittivity of 5.9 to 6.7 by axis. Of two sites it is on the one that is lowest at a charge of −1, by 0.00 eV in PBEsol. Its other charges were started only there, and on another site its levels may differ.", "VASP then ran DD-RSH-CAM on three of the defect's structures and on the perfect cell, with the atoms held. Those are the states that were stable in r²SCAN or might become so, and the hybrid hasn't tested any other charge. The valence-band top is the perfect cell's highest level, moved by r²SCAN's step from its k-point to the true top, and the gap of 7.7 eV is DD-RSH-CAM's by our DFT code. DD-RSH-CAM's share of exact exchange falls from 100% at short range to 36% at long range, which is the inverse of the crystal's electronic permittivity, and is half way between at 0.3 Å.", "As the Fermi level rises through the gap, the defect's charge goes from +1 to 0, then −1. (+1/0) lies 4.13 eV above the valence-band top and 3.52 eV below the conduction-band bottom. (0/−1) lies 4.78 eV above the valence-band top and 2.87 eV below the conduction-band bottom.", "Counting from the valence-band top, the study from r²SCAN's energies, in HSE06's gap of 5.3 eV, has (+1/0) at 2.80 eV; (0/−1) at 3.21 eV. That puts (+1/0) 2.45 eV and (0/−1) 2.05 eV below HSE06's conduction-band bottom.", "At a charge of −1, it has 1 C at 1.27 Å, where O had 1 C at 1.26 Å. At a charge of 0, with one unpaired electron and 78% of the atoms' spin on one N, it has 1 C at 1.28 Å, where O had 1 C at 1.26 Å. At a charge of +1, it has 1 C at 1.18 Å, where O had 1 C at 1.26 Å.", "At a charge of +1, DD-RSH-CAM leaves a force of 1.8 eV/Å, net of any in the perfect cell, on an atom, so that state might gain up to some tenths of an eV by relaxing."]}, "run_times": {"this_property": ["Our DFT code, r²SCAN DFPT permittivity and Born charges with their ground state (16 atoms, 45 k-points, further k-points of its own for the field's response): 11 s on 16 vCPUs (AMD EPYC).", "Our DFT code, RPA@r²SCAN dielectric matrix at one q-point with its ground state (16 atoms, 4 k-points, 786 empty bands, 150 eV screening cutoff): 28 s on 16 vCPUs (Intel Xeon).", "Our DFT code, DD-RSH-CAM single point (16 atoms, 3×3×3 k-mesh): 28 s on 16 vCPUs (Intel Xeon).", "Our DFT code, DD-RSH-CAM's screened stand-in single point with band energies (16 atoms, 3×3×3 k-mesh, bands at 5 k-points): 31 s on 16 vCPUs (AMD EPYC).", "Our DFT code, r²SCAN single point (16 atoms, 45 k-points): 8 s on 4 vCPUs (AMD EPYC).", "Our DFT code, HSE06 single point with band energies (16 atoms, 3×3×3 k-mesh, bands at 5 k-points): 40 s on 16 vCPUs (AMD EPYC).", "Our DFT code, r²SCAN single point with band energies (16 atoms, 100 k-points, bands at 4 k-points): 12 s on 4 vCPUs (AMD EPYC).", "Our DFT code, r²SCAN DFPT Γ-point phonons, permittivity and Born charges with their ground state (16 atoms, 45 k-points, further k-points of its own for the field's response): 18 s on 16 vCPUs (AMD EPYC).", "pydefect, finite-size charge corrections, 11 runs: 2 to 4 s each on 4 vCPUs, summing to 24 s.", "Its runs, timed or not, include those on the perfect crystal, and the semilocal search for the defect's structures."]}}